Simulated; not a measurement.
{"formula": "Ba4Nd2Cu2O9", "space_group": "P-4n2", "property": "altermagnetism and spin splitting", "method": {"name": "r²SCAN+U (U = 3 eV on Cu)", "program": "our DFT code", "known_error": "Its classing of a given order agreed with a second analysis for all 137 antiferromagnets in our tests, so it is as sure as the calculated order and structure."}, "notes": ["The class leaves out the moments of the 4f electrons that are held in the core, and so holds only while those have no order of their own.", "The remaining notes are on the crystal's structure and ground state.", "Nd is calculated as trivalent, with its 4f electrons held in the core, so their moment and levels are left out. Its PAW file is pslibrary's, regenerated with an added f projector that was set by agreement with VASP.", "In our tests on ten oxides and oxychlorides of divalent Cu, the gap in r²SCAN with a U missed measured ones by 0.4 eV on average, and was from 1.0 too narrow to 0.4 too wide.", "r²SCAN+U can choose the wrong magnetic order, or give one to a crystal that really has none."], "values": {"is_altermagnet_without_4f_moments": false, "largest_spin_moment_within_a_sphere_without_4f_moments_μB": 0.58, "best_other_order_less_best_altermagnet_meV_per_magnetic_atom": -108}, "structure": {"cell": {"a": 11.981, "c": 3.87}, "sites": [["Ba", "8i", 0.1118, 0.1707, 0.7568], ["Nd", "4f", 0.3884, 0.1116, 0.25], ["Cu", "4f", 0.103, 0.397, 0.25], ["O", "2a", 0, 0, 0], ["O", "4f", 0.2526, 0.2474, 0.25], ["O", "4g", 0.4076, 0.9076, 0.25], ["O", "8i", 0.0243, 0.7115, 0.2506]], "relaxed_in": "r²SCAN+U (U = 3 eV on Cu)", "starting_structure": "a measured one from the Crystallography Open Database"}, "ground_state": {"method": "r²SCAN+U", "program": "our DFT code", "energy_above_hull_meV_per_atom": 0, "magnetic_order_without_4f_moments": "antiferromagnetic"}, "notes_on_the_results": {"notes": ["In the calculated order, spins are opposed in all of the Cu–Cu pairs at 3.49 Å and in all at 3.87 Å. The real crystal's pattern can be another.", "It isn't an altermagnet, since a translation takes one spin's atoms to the other's, which makes the two spins' bands the same at every k-point. Of the orders that were searched, the best altermagnet lies 108 meV per Cu higher. That compares the best order of each sort on the structure and k-points of the search's rougher runs, and so leaves out what each gains by relaxing."]}}